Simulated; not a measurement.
{"material": "YSb on AlGaN₂(0001)", "family": "contacts to nitride semiconductors", "design": {"semiconductor": "AlGaN2", "face": "(0001)", "contact": "YSb"}, "name": "YSb on AlGaN₂(0001)", "semiconductor": "AlGaN2", "semiconductor_face": "(0001)", "contact": "YSb", "contact_structure": "rock salt", "contact_space_group": "Fm-3m", "spin": "none, so any magnetic order is left out", "terminating_element": null, "segregated_element": null, "method": "Periodic cells of alternating semiconductor and contact, each with two interfaces and its own orientation of the contact, which takes the strain. The learned potential PET-MAD chose each cell's endings and arrangement. Our DFT code then relaxed all but the semiconductor's middle in r²SCAN (PAW, 480 eV). A barrier joins r²SCAN's Fermi level to the bulk's HSE06 band edges through the electrostatic potential in that middle, with spin–orbit coupling in the valence edge. It is the named face's, and the interface energy is the mean of that face's and the opposite one's. The interface energy is against the bulk semiconductor and the strained contact, whose strain energy is the learned potential's, at the chemical potentials given, which are in the middle of any range that is left free, and against the pure element for any added atoms. That with no reservoir has each cell at the potentials that favour it least, of those that the two crystals allow with the difference between the two mixed elements held as given. A relaxation has settled once its forces are under 0.12 eV/Å and the next step promises under 0.03 eV, or once they are under 0.35 eV/Å and two steps have gained under 0.03 eV.", "check_against_measurements": {"summary": "This method failed its comparison with measurements on such contacts. Against published electron barriers of 13 contacts on GaN and AlN, it was 1.16 eV off (root mean square), though studies of n-type and p-type layers differ by more than that among themselves. Within one study, the difference between two contacts was 1.00 eV off, which is worse than the 0.42 eV of predicting none. AlGaN₂, BN, most compounds and interface energies are unchecked. That comparison came before the search was made to favour stoichiometric faces, and a rerun of most of its cases was still worse than predicting none. The calculated gaps of GaN and AlN are 3.15 and 5.61 eV, against a measured 3.43 (Liu et al., MRS Proceedings) and 6.02 (Physical Review B 82, 075208, 2010). So these values are this method's, and aren't known to be a real contact's.", "properties": {}}, "notes": ["with one cell, the barrier is that of the arrangement found, and another search could give a different one", "across this face the ordered alloy is a stack of pure planes, and each face is tried with only three of its four endings, so which parent compound's layer the contact meets, and a surplus of up to a plane, needn't be a preference", "on this polar face the barrier is rough, as the potential's slope in the semiconductor's middle is followed in a straight line to the face", "every interface is clean and at 0 K; the search lets the outer 3 to 4 Å of each crystal mix, which for a reactive metal can take up most or all of the contact, as that may be only 11 Å thick", "the search is short and can miss the lowest arrangement, and the barriers have no image lowering or band bending", "the k-mesh is shifted to leave out the zone's centre, so states at a band's very edge aren't sampled; a negative barrier means that the Fermi level lies in the band, and its size is rough", "VASP supplied the band edges' small steps from the k-mesh to the true extrema, and the spin–orbit shift", "the two mixed elements' chemical potentials differ as the energies of formation of AlN and GaN do, or as nearly as the contact allows", "in choosing the cells, any more or less N than a stoichiometric face has was priced at whichever end of the semiconductor's range of chemical potentials favours it least", "AlGaN₂ is an ordered crystal, which stands for the alloy with equal parts", "the search could add or remove outer atoms, so the element that meets the contact needn't be the one that usually ends this face"], "electron_barrier_eV": 1.37, "hole_barrier_eV": 2.82, "hse06_band_gap_eV": 4.18, "interface_energy_J_per_m2": 0.83, "interface_energy_with_no_reservoir_J_per_m2": 1.85, "values_are": "means over the cells", "cells_without_a_result": 0, "barrier_standard_error_eV": 0.27, "barrier_standard_error_is": "from the 0.27 eV by which such a contact's cells usually scatter", "chemical_potentials_against_the_elements_eV": {"Al": -2.6, "Ga": -0.65, "N": -0.65, "Y": -1.42, "Sb": -1.42}, "cells": [{"contact_face": "(111)", "contact_strains_percent": [-5.2, -5.2], "area_angstrom2": 60.0, "formula": "Al28Ga32N63Sb12Y16", "electron_barrier_eV": 1.37, "hole_barrier_eV": 2.82, "interface_energy_J_per_m2": 0.83, "rough_electron_barrier_at_the_opposite_face_eV": 1.13, "k_mesh": [4, 4, 1], "largest_force_eV_per_angstrom": 0.118, "relaxation_settled": true, "thickest_mixed_layer_angstrom": 0.0, "contact_atoms": 28, "contact_atoms_over_3.6_angstrom_from_the_semiconductors": 19, "structure_from_the_learned_potential": {"lattice_angstrom": [[-1.573, 8.172, 0.0], [-6.291, -5.448, 0.0], [2.418, 5.079, 35.305]], "species": ["Sb", "Sb", "Sb", "Sb", "Y", "Y", "Y", "Y", "N", "N", "N", "N", "N", "N", "N", "Ga", "Ga", "Ga", "Ga", "Ga", "Ga", "Ga", "N", "N", "N", "N", "N", "N", "N", "Al", "Al", "Al", "Al", "Al", "Al", "Al", "N", "N", "N", "N", "N", "N", "N", "Ga", "Ga", "Ga", "Ga", "Ga", "Ga", "Ga", "N", "N", "N", "N", "N", "N", "N", "Al", "Al", "Al", "Al", "Al", "Al", "Al", "N", "N", "N", "N", "N", "N", "N", "Ga", "Ga", "Ga", "Ga", "Ga", "Ga", "Ga", "N", "N", "N", "N", "N", "N", "N", "Al", "Al", "Al", "Al", "Al", "Al", "Al", "N", "N", "N", "N", "N", "N", "N", "Ga", "Ga", "Ga", "Ga", "Ga", "Ga", "Ga", "Al", "Al", "Al", "N", "N", "N", "N", "N", "N", "N", "Al", "Al", "Al", "Al", "Ga", "Ga", "Ga", "N", "N", "N", "N", "Ga", "N", "N", "N", "Y", "Y", "Y", "Y", "Sb", "Sb", "Sb", "Sb", "Y", "Y", "Y", "Y", "Sb", "Sb", "Sb", "Sb", "Y", "Y", "Y", "Y"], "cartesian_positions_angstrom": [[-1.578, 4.461, -14.328], [-0.799, 0.45, -14.305], [-3.913, -2.463, -14.34], [-4.91, 1.75, -14.282], [-3.226, -0.097, -12.723], [-6.284, -2.696, -12.365], [-3.815, 3.933, -12.351], [-7.31, 1.232, -12.311], [-3.162, 5.429, -10.688], [-1.541, 2.705, -10.648], [-6.301, 0.039, -10.636], [-7.821, 2.663, -10.556], [-4.807, -2.733, -10.558], [-4.676, 2.801, -10.54], [-3.155, -0.007, -10.512], [-1.572, 4.529, -9.895], [-1.574, -0.939, -9.885], [-4.762, -0.901, -9.881], [-3.118, 1.828, -9.881], [-4.797, 4.614, -9.787], [-6.191, 1.86, -9.784], [-6.31, -3.735, -9.762], [-1.575, 4.538, -7.944], [-1.568, -0.921, -7.93], [-3.137, 1.823, -7.925], [-4.731, -0.908, -7.926], [-4.726, 4.56, -7.878], [-6.272, 1.819, -7.874], [-6.299, -3.649, -7.861], [-3.147, -0.002, -7.342], [-3.138, 5.452, -7.312], [-6.291, -0.007, -7.314], [-1.582, 2.728, -7.308], [-4.698, 2.729, -7.298], [-4.729, -2.709, -7.292], [-1.578, 8.151, -7.292], [-4.722, -2.72, -5.423], [-6.295, -0.002, -5.438], [-3.147, 0.0, -5.453], [-4.715, 2.727, -5.427], [-0.003, -0.005, -5.423], [-1.576, 2.729, -5.434], [-3.143, 5.448, -5.437], [-6.294, -3.632, -4.751], [-1.573, 4.542, -4.749], [-4.718, -0.902, -4.754], [-6.29, 1.815, -4.752], [-1.579, -0.908, -4.753], [-3.144, 1.813, -4.754], [-4.717, 4.543, -4.751], [-6.291, -3.632, -2.798], [-1.573, 4.54, -2.798], [-4.718, -0.908, -2.798], [-6.291, 1.816, -2.798], [-1.573, -0.908, -2.798], [-3.145, 1.816, -2.798], [-4.718, 4.54, -2.798], [-4.718, -2.724, -2.226], [-6.291, 0.0, -2.226], [-3.145, 0.0, -2.226], [-4.718, 2.724, -2.226], [0.0, 0.0, -2.226], [-1.573, 2.724, -2.226], [-3.145, 5.448, -2.226], [-4.718, -2.724, -0.334], [-6.291, 0.0, -0.334], [-3.145, 0.0, -0.334], [-4.718, 2.724, -0.334], [0.0, 0.0, -0.334], [-1.573, 2.724, -0.334], [-3.145, 5.448, -0.334], [-6.291, -3.632, 0.334], [-1.573, 4.54, 0.334], [-4.718, -0.908, 0.334], [-6.291, 1.816, 0.334], [-1.573, -0.908, 0.334], [-3.145, 1.816, 0.334], [-4.718, 4.54, 0.334], [-6.291, -3.632, 2.3], [-1.573, 4.54, 2.3], [-4.718, -0.908, 2.3], [-6.291, 1.816, 2.3], [-1.573, -0.908, 2.3], [-3.145, 1.816, 2.3], [-4.718, 4.54, 2.3], [-4.718, -2.724, 2.872], [-6.291, 0.0, 2.872], [-3.145, 0.0, 2.872], [-4.718, 2.724, 2.872], [0.0, 0.0, 2.872], [-1.573, 2.724, 2.872], [-3.145, 5.448, 2.872], [-4.722, -2.726, 4.801], [-6.3, -0.016, 4.782], [-3.147, 0.005, 4.801], [-4.701, 2.726, 4.783], [-0.012, 0.015, 4.783], [-1.574, 2.725, 4.76], [-3.143, 5.447, 4.802], [-6.318, -3.613, 5.429], [-1.576, 4.509, 5.43], [-4.72, -0.905, 5.402], [-6.292, 1.816, 5.349], [-1.572, -0.907, 5.403], [-3.117, 1.83, 5.43], [-4.72, 4.539, 5.403], [-4.764, -2.746, 7.902], [-3.1, 5.42, 7.902], [-3.148, 0.051, 7.904], [-6.29, 1.815, 7.296], [-6.331, -3.599, 7.419], [-3.097, 1.834, 7.419], [-1.58, 4.488, 7.42], [-4.72, 4.53, 7.462], [-1.565, -0.905, 7.461], [-4.725, -0.903, 7.453], [-4.713, 2.651, 7.862], [-6.352, 0.03, 7.862], [-7.804, 2.764, 7.86], [-1.573, 2.723, 8.227], [-1.519, -0.847, 9.949], [-4.697, 4.465, 9.946], [-4.798, -0.888, 9.974], [-4.766, 2.661, 9.74], [-6.32, 0.077, 9.739], [-7.783, 2.713, 9.738], [-1.573, 2.724, 10.192], [-6.29, 1.818, 10.464], [-3.133, 5.464, 9.896], [-3.167, 0.004, 9.892], [-4.714, -2.741, 9.891], [-1.427, 4.697, 11.248], [-3.356, 1.864, 11.252], [-6.227, -3.837, 11.247], [-3.139, -1.822, 12.198], [-6.281, 1.81, 13.152], [-2.075, 0.471, 13.557], [-5.66, -2.044, 13.558], [-3.253, 4.294, 13.564], [-1.574, 2.72, 15.497], [-4.642, 0.108, 15.325], [-2.28, 6.701, 15.333], [-5.633, 4.082, 15.312], [-6.998, -0.439, 17.243], [-4.0, 2.317, 17.248], [-6.289, -4.587, 17.246], [-3.126, -1.841, 17.172], [-2.382, 0.443, 19.025], [-5.45, -2.262, 19.087], [-3.096, 4.532, 19.088], [-6.334, 1.815, 19.15]]}, "structure_relaxed_in_r2scan": {"lattice_angstrom": [[-1.573, 8.172, 0.0], [-6.291, -5.448, 0.0], [2.61, 5.11, 35.38]], "species": ["Sb", "Sb", "Sb", "Sb", "Y", "Y", "Y", "Y", "N", "N", "N", "N", "N", "N", "N", "Ga", "Ga", "Ga", "Ga", "Ga", "Ga", "Ga", "N", "N", "N", "N", "N", "N", "N", "Al", "Al", "Al", "Al", "Al", "Al", "Al", "N", "N", "N", "N", "N", "N", "N", "Ga", "Ga", "Ga", "Ga", "Ga", "Ga", "Ga", "N", "N", "N", "N", "N", "N", "N", "Al", "Al", "Al", "Al", "Al", "Al", "Al", "N", "N", "N", "N", "N", "N", "N", "Ga", "Ga", "Ga", "Ga", "Ga", "Ga", "Ga", "N", "N", "N", "N", "N", "N", "N", "Al", "Al", "Al", "Al", "Al", "Al", "Al", "N", "N", "N", "N", "N", "N", "N", "Ga", "Ga", "Ga", "Ga", "Ga", "Ga", "Ga", "Al", "Al", "Al", "N", "N", "N", "N", "N", "N", "N", "Al", "Al", "Al", "Al", "Ga", "Ga", "Ga", "N", "N", "N", "N", "Ga", "N", "N", "N", "Y", "Y", "Y", "Y", "Sb", "Sb", "Sb", "Sb", "Y", "Y", "Y", "Y", "Sb", "Sb", "Sb", "Sb", "Y", "Y", "Y", "Y"], "cartesian_positions_angstrom": [[-1.634, 4.378, -14.292], [-0.904, 0.331, -14.28], [-4.012, -2.503, -14.346], [-4.957, 1.691, -14.258], [-3.324, -0.168, -12.697], [-6.338, -2.845, -12.414], [-3.927, 3.95, -12.417], [-7.34, 1.188, -12.339], [-3.163, 5.43, -10.669], [-1.527, 2.692, -10.584], [-6.304, 0.044, -10.587], [-7.814, 2.682, -10.546], [-4.8, -2.738, -10.544], [-4.676, 2.803, -10.515], [-3.162, -0.011, -10.478], [-1.577, 4.522, -9.914], [-1.565, -0.929, -9.904], [-4.772, -0.915, -9.88], [-3.123, 1.83, -9.891], [-4.783, 4.613, -9.797], [-6.199, 1.861, -9.802], [-6.298, -3.72, -9.754], [-1.577, 4.54, -7.923], [-1.565, -0.918, -7.915], [-3.138, 1.821, -7.902], [-4.733, -0.91, -7.899], [-4.723, 4.562, -7.865], [-6.273, 1.82, -7.864], [-6.296, -3.648, -7.837], [-3.146, -0.002, -7.349], [-3.136, 5.454, -7.319], [-6.294, -0.005, -7.323], [-1.584, 2.73, -7.314], [-4.699, 2.729, -7.31], [-4.726, -2.71, -7.294], [-1.575, 8.151, -7.299], [-4.719, -2.722, -5.41], [-6.294, -0.001, -5.427], [-3.144, -0.001, -5.441], [-4.714, 2.727, -5.42], [-0.001, -0.006, -5.413], [-1.574, 2.728, -5.422], [-3.142, 5.448, -5.426], [-6.293, -3.633, -4.758], [-1.572, 4.542, -4.755], [-4.716, -0.902, -4.761], [-6.288, 1.815, -4.759], [-1.578, -0.909, -4.759], [-3.143, 1.812, -4.762], [-4.715, 4.542, -4.757], [-6.291, -3.632, -2.798], [-1.573, 4.54, -2.798], [-4.718, -0.908, -2.798], [-6.291, 1.816, -2.798], [-1.573, -0.908, -2.798], [-3.145, 1.816, -2.798], [-4.718, 4.54, -2.798], [-4.718, -2.724, -2.226], [-6.291, 0.0, -2.226], [-3.145, 0.0, -2.226], [-4.718, 2.724, -2.226], [0.0, 0.0, -2.226], [-1.573, 2.724, -2.226], [-3.145, 5.448, -2.226], [-4.718, -2.724, -0.334], [-6.291, 0.0, -0.334], [-3.145, 0.0, -0.334], [-4.718, 2.724, -0.334], [0.0, 0.0, -0.334], [-1.573, 2.724, -0.334], [-3.145, 5.448, -0.334], [-6.291, -3.632, 0.334], [-1.573, 4.54, 0.334], [-4.718, -0.908, 0.334], [-6.291, 1.816, 0.334], [-1.573, -0.908, 0.334], [-3.145, 1.816, 0.334], [-4.718, 4.54, 0.334], [-6.291, -3.632, 2.3], [-1.573, 4.54, 2.3], [-4.718, -0.908, 2.3], [-6.291, 1.816, 2.3], [-1.573, -0.908, 2.3], [-3.145, 1.816, 2.3], [-4.718, 4.54, 2.3], [-4.718, -2.724, 2.872], [-6.291, 0.0, 2.872], [-3.145, 0.0, 2.872], [-4.718, 2.724, 2.872], [0.0, 0.0, 2.872], [-1.573, 2.724, 2.872], [-3.145, 5.448, 2.872], [-4.724, -2.728, 4.767], [-6.304, -0.016, 4.764], [-3.147, 0.005, 4.771], [-4.704, 2.719, 4.757], [-0.01, 0.013, 4.766], [-1.57, 2.728, 4.752], [-3.139, 5.45, 4.769], [-6.31, -3.616, 5.454], [-1.584, 4.517, 5.461], [-4.72, -0.91, 5.421], [-6.292, 1.813, 5.383], [-1.576, -0.908, 5.433], [-3.12, 1.828, 5.445], [-4.716, 4.539, 5.416], [-4.713, -2.755, 7.951], [-3.151, 5.42, 7.987], [-3.166, 0.046, 7.94], [-6.292, 1.808, 7.314], [-6.309, -3.611, 7.418], [-3.105, 1.835, 7.4], [-1.592, 4.507, 7.43], [-4.714, 4.53, 7.368], [-1.579, -0.905, 7.422], [-4.724, -0.909, 7.393], [-4.712, 2.698, 7.904], [-6.327, 0.01, 7.913], [-7.824, 2.742, 7.91], [-1.568, 2.721, 8.219], [-1.561, -0.841, 10.111], [-4.698, 4.382, 10.475], [-4.764, -0.952, 10.161], [-4.759, 2.665, 9.726], [-6.266, 0.029, 9.776], [-7.804, 2.661, 9.774], [-1.557, 2.714, 10.17], [-6.257, 1.793, 10.463], [-3.174, 5.486, 9.892], [-3.189, 0.032, 9.871], [-4.667, -2.762, 9.832], [-1.474, 4.685, 11.2], [-3.342, 1.868, 11.272], [-6.153, -3.817, 11.208], [-3.043, -1.96, 12.421], [-6.191, 1.786, 13.184], [-1.976, 0.442, 13.608], [-5.61, -2.083, 13.628], [-3.051, 4.263, 13.775], [-1.451, 2.657, 15.616], [-4.551, 0.087, 15.371], [-2.141, 6.686, 15.404], [-5.508, 4.039, 15.423], [-6.875, -0.469, 17.349], [-3.878, 2.269, 17.344], [-6.171, -4.635, 17.365], [-3.018, -1.853, 17.251], [-2.277, 0.403, 19.125], [-5.329, -2.313, 19.153], [-2.99, 4.523, 19.142], [-6.203, 1.778, 19.235]]}}], "notes_on_the_results": {"notes": ["the search could add or remove atoms at the chemical potentials given, as if from a reservoir, and the interface energy includes what that gained; had the two crystals been their only source, with pure elements left over or the alloy's proportions shifted, the same cells would give 1.85 J/m², or less if those elements reacted in turn"]}, "run_times": ["structure search with the learned potential PET-MAD, 2 runs (149 to 151 atoms): 660 to 846 s each on 16 vCPUs (AMD EPYC).", "r²SCAN relaxation in our DFT code (151 atoms): 572 s on 16 vCPUs (Intel Xeon).", "r²SCAN single point in our DFT code (151 atoms): 272 s on 16 vCPUs (AMD EPYC)."]}